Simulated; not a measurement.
{"formula": "RbTbSe2", "space_group": "R-3m", "property": "the gap and the moments in a hybrid functional", "method": {"name": "a hybrid functional, starting from the crystal as relaxed in r²SCAN+rVV10", "program": "dft", "settings": {"hybrid": "r2SCANh"}, "run_in": "r²SCANh", "as_run": ["The DFT code calculated the crystal as relaxed in r²SCAN+rVV10, with no atom moved, in r²SCANh, which has 10% exact exchange at every range, with the rest of exchange and correlation from r²SCAN."], "in_general": "Bands and any moments are made self-consistent in the hybrid from the ground state's magnetic order, with atoms held and without spin–orbit coupling. The less a crystal screens, the more exact exchange it needs. In our tests against 125 nonmagnetic solids' measured gaps, HSE06 was mostly nearer where PBE0 gave under 5 eV, which averaged 0.5 too wide. PBE0 was nearer above. Beyond 6.5 eV both fell short. The DFT code gives the levels and the moments, and our own scripts find the band edges among them.", "caveats": ["The 4f electrons of Tb are held in the core, so these bands lack their levels, some of which may really lie inside a gap.", "Our PAW files hold the 4f electrons of Tb in the core, as those of a trivalent ion, so its 4f moments and levels are left out unless a method treats that shell by name."]}, "notes": ["The DFT code calculated the crystal as relaxed in r²SCAN+rVV10, with no atom moved, in r²SCANh, which has 10% exact exchange at every range, with the rest of exchange and correlation from r²SCAN.", "The 4f electrons of Tb are held in the core, so these bands lack their levels, some of which may really lie inside a gap."], "values": {"band_gap_by_r²SCANh_in_eV": 2.79}, "structure": {"cell": {"a": 4.207, "c": 23.691}, "sites": [["Rb", "3a", 0, 0, 0], ["Tb", "3b", 0, 0, 0.5], ["Se", "6c", 0, 0, 0.2327]], "relaxed_in": "r²SCAN+rVV10", "starting_structure": "a measured one from the Crystallography Open Database"}, "notes_on_the_results": {"notes": ["Band gap (r²SCANh): 2.79 eV, indirect, from Γ to the zone-boundary point k = (0, 0.5, 1). The least direct gap is 3.57 eV, at the zone-boundary point k = (0, 0.5, 1). r²SCAN+rVV10's own gap is 2.21 eV, and its least direct gap is 2.95 eV. Here k is in the reciprocal axes of the conventional cell."]}, "run_times": {"this_calculation": ["r²SCANh single point with band energies (4 atoms, 100 k-points, bands at 2 k-points): 28 s on 16 vCPUs (AMD EPYC)."]}}